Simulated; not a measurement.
{"material": "amorphous Ta₆₃Hf₃₇ oxide", "nominal_atomic_percent": {"Hf": 11.16, "O": 69.83, "Ta": 19.0}, "how_its_cells_were_made": "The learned potential PET-MAD-S 1.6 cooled 6 melts of about 98 atoms (starting temperature 4500 K) at 98 to 99 K/ps, with its pressure corrected to DFT's, to 45% of their starting temperature, and then to 300 K in a few ps. VASP, in r²SCAN+rVV10 without spin, then relaxed each glass's atoms and volume at 0 K. Springs kept the hot anions from pairing. So fast a quench leaves more disorder than a real glass has, and the composition may really crystallise or unmix.", "cell": "Number 1 of 6. One cell's values scatter about the glass's.", "atoms_in_the_cell": {"Hf": 11, "O": 67, "Ta": 18}, "structure": {"method": "A learned potential's quench, last relaxed in r²SCAN+rVV10 by our DFT code.", "cubic_cell_side_angstrom": 10.751, "positions_angstrom": {"Hf": [[9.39, 6.39, 3.5], [4.37, 0.48, 2.44], [1.41, 9.9, 1.91], [6.41, 5.29, 1.51], [5.61, 8.18, 8.18], [2.45, 8.62, 8.94], [3.24, 7.31, 2.7], [9.05, 4.83, 9.76], [6.48, 7.86, 4.19], [7.51, 10.69, 2.82], [2.29, 2.91, 2.14]], "O": [[9.72, 7.13, 1.62], [5.86, 4.59, 3.26], [3.57, 0.22, 4.3], [6.09, 1.38, 3.3], [0.46, 1.83, 9.62], [10.12, 2.14, 4.34], [4.24, 3.54, 5.66], [6.37, 4.83, 6.04], [10.65, 5.39, 10.66], [10.61, 7.5, 4.83], [8.53, 8.69, 3.65], [9.91, 9.74, 6.54], [5.95, 1.35, 9.64], [7.78, 3.05, 4.12], [1.87, 6.61, 9.66], [4.69, 0.4, 6.72], [8.55, 0.21, 4.61], [9.75, 7.9, 9.98], [0.39, 10.05, 8.81], [4.8, 7.06, 3.83], [4.06, 2.65, 3.09], [2.85, 10.52, 9.27], [1.68, 3.27, 3.99], [8.58, 1.6, 1.93], [0.1, 2.83, 1.59], [3.11, 3.95, 0.41], [8.15, 9.58, 1.15], [6.3, 7.92, 6.22], [10.64, 0.01, 0.98], [3.44, 9.3, 2.13], [1.52, 8.74, 0.09], [7.98, 1.05, 7.3], [6.45, 2.13, 5.83], [2.19, 6.05, 1.3], [2.3, 6.02, 4.02], [8.41, 4.75, 2.18], [3.46, 6.04, 6.62], [1.31, 2.32, 6.84], [0.86, 5.14, 6.2], [6.06, 6.17, 8.07], [1.14, 7.9, 2.39], [1.86, 10.64, 6.74], [6.81, 8.46, 10.06], [7.68, 5.99, 10.63], [10.23, 4.67, 3.93], [8.79, 3.05, 10.36], [0.51, 10.17, 3.75], [5.82, 3.97, 0.17], [4.16, 7.6, 9.59], [5.98, 9.64, 3.58], [4.01, 4.77, 8.98], [8.58, 0.44, 9.99], [2.26, 0.96, 2.1], [1.0, 7.77, 7.5], [5.99, 10.7, 1.17], [8.46, 7.79, 7.62], [3.86, 8.76, 7.38], [6.31, 10.1, 8.41], [4.15, 1.65, 0.69], [9.53, 3.18, 6.44], [7.98, 6.42, 4.89], [8.73, 5.17, 7.82], [7.19, 7.15, 2.16], [5.48, 3.06, 8.08], [3.09, 2.27, 8.85], [4.62, 6.36, 1.18], [2.61, 8.41, 5.04]], "Ta": [[1.92, 6.64, 5.67], [0.69, 7.06, 0.59], [4.78, 4.66, 7.08], [0.56, 3.38, 5.51], [9.33, 3.19, 2.85], [6.1, 1.24, 7.59], [1.74, 1.08, 8.4], [6.9, 10.48, 10.29], [10.19, 8.65, 8.09], [7.58, 6.24, 6.82], [3.32, 10.03, 5.85], [9.91, 1.54, 0.21], [8.2, 7.79, 0.54], [4.52, 2.83, 10.09], [9.96, 9.36, 4.71], [5.56, 3.06, 4.24], [3.44, 5.83, 10.45], [8.44, 1.92, 5.61]]}}, "density": {"method": "The volume that VASP's r²SCAN+rVV10 gave after the learned potential's quench.", "known_error": "It was 4% from the measured density (root mean square) in 45 oxide glasses and dense films.", "g_per_cm3": 8.41}, "thermal_conductivity": {"method": "Calculated by the harmonic theory of Allen and Feldman, in r²SCAN+rVV10 without spin, by our plane-wave PAW DFT code. That relaxed the cell's atoms again at its volume, to 0.003 eV/Å, and found its force constants by perturbation theory, at 500 eV and Γ. They were interpolated to 4×4×4 wavevectors, with the long-ranged forces of the Born charges. A mode's diffusivity sums its couplings to the others by the heat flux, and we gave that sum's delta function a Gaussian's standard deviation of 1.2 meV, which is four spacings of the lower half of the modes. The modes have Bose–Einstein statistics, and the structure is frozen at every temperature. Anharmonicity, the long free paths of sound waves, any electrons' heat and a film's interfaces are left out.", "known_error": "It usually reads low, and it failed its check on films. For about 55 bulk oxide glasses at room temperature, it gave a median 0.8 of the measured value, and 0.65 to 1.1 for eight in ten. About a quarter of those were measured as diffusivities, which we multiplied by our own heat capacities. For 19 oxide and nitride films the median was 0.8 too, but that range was 0.5 to 1.6, and it predicted the changes between one laboratory's films no better than assuming none. In–Zn and In–Ga–Zn oxides read 0.45 to 0.75, and no oxide of Hf or Zr could be checked. Other temperatures are nearly unchecked, and the cold values can be much lower still, as Si₃N₄'s was at 100 K.", "at_300_k_w_per_m_k": 0.774, "along_x_y_and_z_at_300_k_w_per_m_k": [0.752, 0.746, 0.825], "by_temperature_w_per_m_k": {"100 K": 0.4, "150 K": 0.539, "200 K": 0.641, "250 K": 0.718, "300 K": 0.774, "400 K": 0.848, "500 K": 0.891, "600 K": 0.917}}, "dielectric_response": {"method": "Perturbation theory in r²SCAN+rVV10 by our DFT code, on a shifted 2×2×2 mesh, with the ions' part from the harmonic modes at Γ. One soft mode can dominate that part in a cell.", "known_error": "These weren't themselves checked against measurements. In 356 oxide cells both constants were a median 2% above those of a method in VASP, whose static constant erred by about 25% against measured oxides. That one was 1.6 to 1.8 times too high for five of nine films with much La or Zr, and only 0.4 to 0.6 of the four highest measured constants, those of Nb₂O₅, SrTa₂O₆, LaLuO₃ and a bismuth borate.", "electronic_dielectric_constant": 4.44, "static_dielectric_constant": 22.2, "mean_born_charges_e": {"Hf": 5.24, "O": -2.5, "Ta": 6.09}}, "run_times": ["r²SCAN+rVV10 relaxation, perturbation theory with a field and Allen–Feldman sums in our DFT code (96 atoms): 634 s on 16 vCPUs (AMD EPYC)."]}